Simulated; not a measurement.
{"series": "added O, on 4H-SiC(0001), with one H on each top Si atom", "what_changes": "the coverage", "about": "These values are gathered from the members' own records, and the series may have further members that aren't given here. A pair of members is compared in the methods that have both. The methods disagree on it if two put it in opposite orders, each by more than any stated margin, and it's otherwise too close to tell if one is within that margin. Signs are counted likewise. A percentage is null where the mean size is within the margin. Agreement between methods doesn't show that they're right.", "quantities": [{"quantity": "the mean energy of 1/2 O₂(g) → O(surface), in eV", "methods_and_checks": ["r²SCAN+rVV10, on the lowest structures that a search on learned potentials and DFT's relaxations found. A mean or a change counts from the starting surface. RPBE, rev-vdW-DF2 and HSE06 are single points on the r²SCAN+rVV10 structures and lattice, and of those only rev-vdW-DF2 has dispersion. The cell keeps the untreated lattice, so a modified layer can be strained. Energies have no zero-point, thermal or spin–orbit terms, and none is a barrier. Against measurements, r²SCAN+rVV10 overbound atoms on metals by a mean 12% of their bonds (28% for halogens), where RPBE erred by 5%, and its shifts of levels were off by 38%. Both missed our marks. No binding energy was checked on a semiconductor."], "members": [{"member": "1.0 per nm², or 1/12 for each (1×1) cell of the unreconstructed face", "note": "The added atoms lie on the surface, and break none of its back bonds.", "r²SCAN+rVV10": -3.46, "RPBE": -2.97, "rev-vdW-DF2": -3.3, "HSE06": -3.33}, {"member": "2.0 per nm², or 1/6 for each (1×1) cell of the unreconstructed face", "note": "Back bonds broken in the cell: 12. Added atoms that lie beneath a neighbour: 0. Atoms other than H, N, O, S and halogens that lie over 1.2 Å from the starting places that they best match: 12 Si (up to 1.8 Å). With so many moved, another matching of the atoms could give far fewer broken and new bonds. New bonds among the surface's own atoms: 12 C–Si. Its top plane has slid as a whole into another stacking, which counts as broken and new bonds.", "r²SCAN+rVV10": -3.54, "RPBE": -3.01, "rev-vdW-DF2": -3.4, "HSE06": -3.4}, {"member": "6.1 per nm², or 1/2 for each (1×1) cell of the unreconstructed face", "note": "Back bonds broken in the cell: 50. Added atoms that lie beneath a neighbour: 6. Atoms other than H, N, O, S and halogens that lie over 1.2 Å from the starting places that they best match: 24 C (up to 2.6 Å; 6 lifted by over 1.5 Å, and at most 1.9) and 24 Si (up to 1.8 Å). With so many moved, another matching of the atoms could give far fewer broken and new bonds. New bonds among the surface's own atoms: 38 C–Si and 6 Si–Si. Its own record lists a doubt.", "r²SCAN+rVV10": -3.86, "RPBE": -3.29, "rev-vdW-DF2": -3.65, "HSE06": -3.68}, {"member": "12.2 per nm², or 1 for each (1×1) cell of the unreconstructed face", "note": "Back bonds broken in the cell: 48. Added atoms that lie beneath a neighbour: 12. Atoms other than H, N, O, S and halogens that lie over 1.2 Å from the starting places that they best match: 24 C (up to 2.6 Å; 12 lifted by over 1.5 Å, and at most 1.9) and 24 Si (up to 1.8 Å). With so many moved, another matching of the atoms could give far fewer broken and new bonds. New bonds among the surface's own atoms: 36 C–Si. The added atoms have parted a group of 24 of its own atoms from the rest, so which atom came from where is unsure.", "r²SCAN+rVV10": -4.51, "RPBE": -3.8, "rev-vdW-DF2": -4.23, "HSE06": -4.28}, {"member": "24.4 per nm², or 2 for each (1×1) cell of the unreconstructed face", "note": "Back bonds broken in the cell: 40. Added atoms that lie beneath a neighbour: 16. Atoms other than H, N, O, S and halogens that lie over 1.2 Å from the starting places that they best match: 8 C (up to 2.7 Å; 4 lifted by over 1.5 Å, and at most 2.1) and 8 Si (up to 4.1 Å; 8 lifted by over 1.5 Å, and at most 4.0). With so many moved, another matching of the atoms could give far fewer broken and new bonds. New bonds among the surface's own atoms: 8 C–C.", "r²SCAN+rVV10": -3.75, "RPBE": -3.22, "rev-vdW-DF2": -3.58, "HSE06": -3.56}], "agreement": {"margin": 0.03, "all methods": {"on_each_member's_sign": {"agree": 5, "disagree": 0}, "on_each_pair's_order": {"agree": 10, "disagree": 0}}, "RPBE against r²SCAN+rVV10": {"on_each_member's_sign": {"agree": 5, "disagree": 0}, "on_each_pair's_order": {"agree": 10, "disagree": 0}, "mean_difference": 0.566, "mean_absolute_difference_as_percent_of_the_mean_size": 14.8, "mean_absolute_difference_in_changes_between_members_as_percent_of_their_mean_size": 19.8}, "rev-vdW-DF2 against r²SCAN+rVV10": {"on_each_member's_sign": {"agree": 5, "disagree": 0}, "on_each_pair's_order": {"agree": 10, "disagree": 0}, "mean_difference": 0.192, "mean_absolute_difference_as_percent_of_the_mean_size": 5.0, "mean_absolute_difference_in_changes_between_members_as_percent_of_their_mean_size": 13.6}, "HSE06 against r²SCAN+rVV10": {"on_each_member's_sign": {"agree": 5, "disagree": 0}, "on_each_pair's_order": {"agree": 10, "disagree": 0}, "mean_difference": 0.174, "mean_absolute_difference_as_percent_of_the_mean_size": 4.6, "mean_absolute_difference_in_changes_between_members_as_percent_of_their_mean_size": 10.3}}}, {"quantity": "the rise of the vacuum level over the slab's inside, in eV", "methods_and_checks": [{"for": ["1.0 per nm², or 1/12 for each (1×1) cell of the unreconstructed face"], "about": "r²SCAN+rVV10, on the lowest structures that a search on learned potentials and DFT's relaxations found. A mean or a change counts from the starting surface. RPBE, rev-vdW-DF2 and HSE06 are single points on the r²SCAN+rVV10 structures and lattice, and of those only rev-vdW-DF2 has dispersion. The cell keeps the untreated lattice, so a modified layer can be strained. Energies have no zero-point, thermal or spin–orbit terms, and none is a barrier. Against measurements, r²SCAN+rVV10 overbound atoms on metals by a mean 12% of their bonds (28% for halogens), where RPBE erred by 5%, and its shifts of levels were off by 38%. Both missed our marks. No binding energy was checked on a semiconductor."}, {"for": ["2.0 per nm², or 1/6 for each (1×1) cell of the unreconstructed face", "6.1 per nm², or 1/2 for each (1×1) cell of the unreconstructed face", "12.2 per nm², or 1 for each (1×1) cell of the unreconstructed face", "24.4 per nm², or 2 for each (1×1) cell of the unreconstructed face"], "about": "r²SCAN+rVV10, on the lowest structures that a search on learned potentials and DFT's relaxations found. A mean or a change counts from the starting surface. RPBE, rev-vdW-DF2 and HSE06 are single points on the r²SCAN+rVV10 structures and lattice, and of those only rev-vdW-DF2 has dispersion. The cell keeps the untreated lattice, so a modified layer can be strained. Energies have no zero-point, thermal or spin–orbit terms, and none is a barrier. Against measurements, r²SCAN+rVV10 overbound atoms on metals by a mean 12% of their bonds (28% for halogens), where RPBE erred by 5%, and its shifts of levels were off by 38%. Both missed our marks. No binding energy was checked on a semiconductor. A rebuilt layer's shift of levels depends on the structure that its search ended in, which all the methods share. In 76 such layers a second search moved it by a mean 22% (0.24 eV) in r²SCAN+rVV10, and by up to 2 eV, with a change of sign. It moved 78 plain overlayers' shifts by a mean 4%, and seven of those by 0.05 to 0.5 eV."}], "members": [{"member": "1.0 per nm², or 1/12 for each (1×1) cell of the unreconstructed face", "r²SCAN+rVV10": -0.1, "RPBE": -0.1, "rev-vdW-DF2": -0.1, "HSE06": -0.09}, {"member": "2.0 per nm², or 1/6 for each (1×1) cell of the unreconstructed face", "r²SCAN+rVV10": -0.28, "RPBE": -0.28, "rev-vdW-DF2": -0.26, "HSE06": -0.26}, {"member": "6.1 per nm², or 1/2 for each (1×1) cell of the unreconstructed face", "note": "Its own record lists a doubt.", "r²SCAN+rVV10": -2.08, "RPBE": -2.06, "rev-vdW-DF2": -1.97, "HSE06": -2.07}, {"member": "12.2 per nm², or 1 for each (1×1) cell of the unreconstructed face", "r²SCAN+rVV10": -2.28, "RPBE": -2.26, "rev-vdW-DF2": -2.18, "HSE06": -2.26}, {"member": "24.4 per nm², or 2 for each (1×1) cell of the unreconstructed face", "r²SCAN+rVV10": -0.41, "RPBE": -0.45, "rev-vdW-DF2": -0.43, "HSE06": -0.4}], "agreement": {"margin": 0.03, "all methods": {"on_each_member's_sign": {"agree": 5, "disagree": 0}, "on_each_pair's_order": {"agree": 10, "disagree": 0}}, "RPBE against r²SCAN+rVV10": {"on_each_member's_sign": {"agree": 5, "disagree": 0}, "on_each_pair's_order": {"agree": 10, "disagree": 0}, "mean_difference": 0.0, "mean_absolute_difference_as_percent_of_the_mean_size": 1.6, "mean_absolute_difference_in_changes_between_members_as_percent_of_their_mean_size": 2.3}, "rev-vdW-DF2 against r²SCAN+rVV10": {"on_each_member's_sign": {"agree": 5, "disagree": 0}, "on_each_pair's_order": {"agree": 10, "disagree": 0}, "mean_difference": 0.042, "mean_absolute_difference_as_percent_of_the_mean_size": 4.9, "mean_absolute_difference_in_changes_between_members_as_percent_of_their_mean_size": 5.8}, "HSE06 against r²SCAN+rVV10": {"on_each_member's_sign": {"agree": 5, "disagree": 0}, "on_each_pair's_order": {"agree": 10, "disagree": 0}, "mean_difference": 0.014, "mean_absolute_difference_as_percent_of_the_mean_size": 1.4, "mean_absolute_difference_in_changes_between_members_as_percent_of_their_mean_size": 0.5}}}, {"quantity": "the energy to take off Si(g), in eV", "methods_and_checks": ["r²SCAN+rVV10. Each value is one local removal from the lowest structure that a search found, with ligands from within 5 Å. What stays behind was only relaxed, so a value is an upper bound, and can jump by several eV between members with the atom that was within reach and how well its hole heals. All the methods share those structures, so their agreement doesn't make such a jump a trend in etching. None has been checked against a measurement. RPBE, rev-vdW-DF2 and HSE06 are single points on the r²SCAN+rVV10 structures and lattice, and of those only rev-vdW-DF2 has dispersion. The cell keeps the untreated lattice, so a modified layer can be strained. Energies have no zero-point, thermal or spin–orbit terms, and none is a barrier."], "members": [{"member": "1.0 per nm², or 1/12 for each (1×1) cell of the unreconstructed face", "note": "Bonds cut: 3 C–Si and 1 Si–O. With the rest in its lowest known form it would be 8.75 eV in r²SCAN+rVV10.", "r²SCAN+rVV10": 11.63, "RPBE": 10.74, "rev-vdW-DF2": 11.27, "HSE06": 11.58}, {"member": "2.0 per nm², or 1/6 for each (1×1) cell of the unreconstructed face", "note": "Bonds cut: 3 C–Si and 1 Si–O.", "r²SCAN+rVV10": 11.68, "RPBE": 10.77, "rev-vdW-DF2": 11.34, "HSE06": 11.62}, {"member": "6.1 per nm², or 1/2 for each (1×1) cell of the unreconstructed face", "note": "Bonds cut: 3 C–Si and 1 Si–O. Its own record lists a doubt.", "r²SCAN+rVV10": 11.32, "RPBE": 10.22, "rev-vdW-DF2": 10.98, "HSE06": 11.19}, {"member": "12.2 per nm², or 1 for each (1×1) cell of the unreconstructed face", "note": "Bonds cut: 3 C–Si and 1 Si–O.", "r²SCAN+rVV10": 12.96, "RPBE": 11.79, "rev-vdW-DF2": 12.51, "HSE06": 12.84}], "agreement": {"margin": 0.03, "all methods": {"on_each_member's_sign": {"agree": 4, "disagree": 0}, "on_each_pair's_order": {"agree": 5, "disagree": 0, "too_close_to_tell": 1}}, "RPBE against r²SCAN+rVV10": {"on_each_member's_sign": {"agree": 4, "disagree": 0}, "on_each_pair's_order": {"agree": 5, "disagree": 0, "too_close_to_tell": 1}, "mean_difference": -1.02, "mean_absolute_difference_as_percent_of_the_mean_size": 8.6, "mean_absolute_difference_in_changes_between_members_as_percent_of_their_mean_size": 20.7}, "rev-vdW-DF2 against r²SCAN+rVV10": {"on_each_member's_sign": {"agree": 4, "disagree": 0}, "on_each_pair's_order": {"agree": 6, "disagree": 0}, "mean_difference": -0.373, "mean_absolute_difference_as_percent_of_the_mean_size": 3.1, "mean_absolute_difference_in_changes_between_members_as_percent_of_their_mean_size": 7.0}, "HSE06 against r²SCAN+rVV10": {"on_each_member's_sign": {"agree": 4, "disagree": 0}, "on_each_pair's_order": {"agree": 6, "disagree": 0}, "mean_difference": -0.09, "mean_absolute_difference_as_percent_of_the_mean_size": 0.8, "mean_absolute_difference_in_changes_between_members_as_percent_of_their_mean_size": 6.0}}}, {"quantity": "the energy to take off SiO(g), in eV", "methods_and_checks": ["r²SCAN+rVV10. Each value is one local removal from the lowest structure that a search found, with ligands from within 5 Å. What stays behind was only relaxed, so a value is an upper bound, and can jump by several eV between members with the atom that was within reach and how well its hole heals. All the methods share those structures, so their agreement doesn't make such a jump a trend in etching. None has been checked against a measurement. RPBE, rev-vdW-DF2 and HSE06 are single points on the r²SCAN+rVV10 structures and lattice, and of those only rev-vdW-DF2 has dispersion. The cell keeps the untreated lattice, so a modified layer can be strained. Energies have no zero-point, thermal or spin–orbit terms, and none is a barrier."], "members": [{"member": "1.0 per nm², or 1/12 for each (1×1) cell of the unreconstructed face", "note": "Bonds cut: 3 C–Si and 1 O–H. It had 1 of its 1 ligand already. With the rest in its lowest known form it would be 6.05 eV in r²SCAN+rVV10.", "r²SCAN+rVV10": 6.9, "RPBE": 5.71, "rev-vdW-DF2": 6.46, "HSE06": 6.81}, {"member": "2.0 per nm², or 1/6 for each (1×1) cell of the unreconstructed face", "note": "Bonds cut: 3 C–Si and 1 O–H. It had 1 of its 1 ligand already.", "r²SCAN+rVV10": 7.02, "RPBE": 5.78, "rev-vdW-DF2": 6.58, "HSE06": 6.91}, {"member": "6.1 per nm², or 1/2 for each (1×1) cell of the unreconstructed face", "note": "Bonds cut: 3 C–Si and 1 Si–O. It had 1 of its 1 ligand already. Its own record lists a doubt.", "r²SCAN+rVV10": 9.71, "RPBE": 7.96, "rev-vdW-DF2": 9.0, "HSE06": 9.5}, {"member": "12.2 per nm², or 1 for each (1×1) cell of the unreconstructed face", "note": "Bonds cut: 3 C–Si and 1 Si–O. It had 1 of its 1 ligand already.", "r²SCAN+rVV10": 11.4, "RPBE": 9.7, "rev-vdW-DF2": 10.8, "HSE06": 11.3}, {"member": "24.4 per nm², or 2 for each (1×1) cell of the unreconstructed face", "note": "Bonds cut: 1 Si–H and 3 Si–O. It had 1 of its 1 ligand already.", "r²SCAN+rVV10": 9.04, "RPBE": 7.01, "rev-vdW-DF2": 7.96, "HSE06": 8.54}], "agreement": {"margin": 0.03, "all methods": {"on_each_member's_sign": {"agree": 5, "disagree": 0}, "on_each_pair's_order": {"agree": 10, "disagree": 0}}, "RPBE against r²SCAN+rVV10": {"on_each_member's_sign": {"agree": 5, "disagree": 0}, "on_each_pair's_order": {"agree": 10, "disagree": 0}, "mean_difference": -1.58, "mean_absolute_difference_as_percent_of_the_mean_size": 17.9, "mean_absolute_difference_in_changes_between_members_as_percent_of_their_mean_size": 18.7}, "rev-vdW-DF2 against r²SCAN+rVV10": {"on_each_member's_sign": {"agree": 5, "disagree": 0}, "on_each_pair's_order": {"agree": 10, "disagree": 0}, "mean_difference": -0.654, "mean_absolute_difference_as_percent_of_the_mean_size": 7.4, "mean_absolute_difference_in_changes_between_members_as_percent_of_their_mean_size": 13.3}, "HSE06 against r²SCAN+rVV10": {"on_each_member's_sign": {"agree": 5, "disagree": 0}, "on_each_pair's_order": {"agree": 10, "disagree": 0}, "mean_difference": -0.202, "mean_absolute_difference_as_percent_of_the_mean_size": 2.3, "mean_absolute_difference_in_changes_between_members_as_percent_of_their_mean_size": 8.0}}}, {"quantity": "the energy to take off CO₂(g), in eV", "methods_and_checks": ["r²SCAN+rVV10. Each value is one local removal from the lowest structure that a search found, with ligands from within 5 Å. What stays behind was only relaxed, so a value is an upper bound, and can jump by several eV between members with the atom that was within reach and how well its hole heals. All the methods share those structures, so their agreement doesn't make such a jump a trend in etching. None has been checked against a measurement. RPBE, rev-vdW-DF2 and HSE06 are single points on the r²SCAN+rVV10 structures and lattice, and of those only rev-vdW-DF2 has dispersion. The cell keeps the untreated lattice, so a modified layer can be strained. Energies have no zero-point, thermal or spin–orbit terms, and none is a barrier."], "members": [{"member": "2.0 per nm², or 1/6 for each (1×1) cell of the unreconstructed face", "note": "Bonds cut: 4 C–Si, 2 Si–O and 2 O–H. It had none of its 2 ligands, and took 2 from other atoms.", "r²SCAN+rVV10": 7.54, "RPBE": 5.7, "rev-vdW-DF2": 6.73, "HSE06": 7.1}, {"member": "6.1 per nm², or 1/2 for each (1×1) cell of the unreconstructed face", "note": "Bonds cut: 1 C–H, 3 C–Si and 4 Si–O. It had none of its 2 ligands, and took 2 from other atoms. Its own record lists a doubt.", "r²SCAN+rVV10": 7.84, "RPBE": 5.65, "rev-vdW-DF2": 6.88, "HSE06": 7.14}, {"member": "12.2 per nm², or 1 for each (1×1) cell of the unreconstructed face", "note": "Bonds cut: 3 C–Si, 1 C–H and 4 Si–O. It had none of its 2 ligands, and took 2 from other atoms.", "r²SCAN+rVV10": 9.33, "RPBE": 7.08, "rev-vdW-DF2": 8.25, "HSE06": 8.7}], "agreement": {"margin": 0.03, "all methods": {"on_each_member's_sign": {"agree": 3, "disagree": 0}, "on_each_pair's_order": {"agree": 2, "disagree": 1}}, "RPBE against r²SCAN+rVV10": {"on_each_member's_sign": {"agree": 3, "disagree": 0}, "on_each_pair's_order": {"agree": 2, "disagree": 1}, "mean_difference": -2.09, "mean_absolute_difference_as_percent_of_the_mean_size": 25.4, "mean_absolute_difference_in_changes_between_members_as_percent_of_their_mean_size": 22.9}, "rev-vdW-DF2 against r²SCAN+rVV10": {"on_each_member's_sign": {"agree": 3, "disagree": 0}, "on_each_pair's_order": {"agree": 3, "disagree": 0}, "mean_difference": -0.95, "mean_absolute_difference_as_percent_of_the_mean_size": 11.5, "mean_absolute_difference_in_changes_between_members_as_percent_of_their_mean_size": 15.1}, "HSE06 against r²SCAN+rVV10": {"on_each_member's_sign": {"agree": 3, "disagree": 0}, "on_each_pair's_order": {"agree": 3, "disagree": 0}, "mean_difference": -0.59, "mean_absolute_difference_as_percent_of_the_mean_size": 7.2, "mean_absolute_difference_in_changes_between_members_as_percent_of_their_mean_size": 14.5}}}]}